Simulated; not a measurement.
{"material": "amorphous SiO₂/largely crystalline HfO₂ with an oxide layer of 75% Sr and 25% Li", "family": "dipole layers between amorphous silica and largely crystalline hafnia", "design": {"dopant": "Sr", "codopant": "Li", "share": 25}, "added_cations_1e14_per_cm2": {"Li": 1.81, "Sr": 5.44}, "method": "Learned potentials made this structure. NEP89 quenched the two films, and PET-MAD relaxed them, and then, with every mass set to 25 u, melted the middle of the stack at 5000 K, held it at 3200 K for 4.5 ps, cooled it to 1400 K in 9 ps and then to 100 K, and relaxed it. r²SCAN at 500 eV (PAW, Γ point, dipole correction) then relaxed it for up to 12 steps, towards 0.12 eV/Å. Atoms tagged 0 stayed where the potentials put them, and those tagged 2 moved as one body. The undoped stacks' and crystalline oxides' values were calculated beforehand in the DFT code, with the same PAW files. A threshold shift is the vacuum step of a blank, which is the same stack with a layer of HfO₂, less this stack's.", "check_against_measurements": "This method missed its check: for six elements, differences between mean shifts were 0.32 V off, where 0.25 was allowed and predicting no change gives 0.44. That supports a large change's direction, and not its size. The other quantities are unchecked. No measured shift was compared for Li. Measured with Sr alone, in other stacks: the most negative of five caps of unknown dose (Kirsch et al., Applied Physics Letters, 2008), whose shifts were 0.25 to 0.6 V in size (Sivasubramani et al., VLSI Symposium 2007).", "limits": "There is no silicon channel, gate metal or fixed charge, and the layer was put at the interface by hand. The potentials have no explicit long-range electrostatics. PET-MAD's energies favour large dipoles more than r²SCAN's do, so it probably exaggerates differences between layers. The slab's free faces can set its gap. The melt's height is fixed by an assumed volume for each oxide, which the added thickness mostly repeats.", "note": "This is one small glass. Its step scatters from glass to glass by 0.6 to 1.2 V, depending on the layer, so only the mean of many is a prediction. A state's shares are as the DFT code divides it among the atoms, and another division would give other shares.", "zero_of_the_shifts": "The blank only adds HfO₂ to HfO₂, which should shift nothing, yet its vacuum step lies 0.26 ± 0.05 V from that of the stack with no layer, for an unknown cause. So the zero of these shifts is unsure by about that much, and those from the blank were mostly more negative than the measured ones.", "threshold_shift_of_all_cells_V": {"mean": -1.219, "standard_error": 0.075, "cells": 128, "mean_from_the_stack_with_no_layer": -0.954}, "r2SCAN": {"vacuum_step_hafnia_less_silica_eV": -0.343, "slab_gap_eV": 4.276, "highest_filled_state_shares": {"Si": 0.0, "O": 0.93, "Hf": 0.06, "Sr": 0.01, "Li": 0.0}, "lowest_empty_state_shares": {"Si": 0.0, "O": 0.39, "Hf": 0.6, "Sr": 0.0, "Li": 0.0}, "threshold_shift_V": -1.183, "largest_force_left_eV_per_angstrom": 0.082, "dopants": {"Li": {"effective_coordination_number": 3.34, "oxygen_bond_angstrom": 1.908, "share_of_its_oxygens_on_Si": 0.5, "share_of_its_oxygens_on_Hf": 0.5}, "Sr": {"effective_coordination_number": 4.91, "oxygen_bond_angstrom": 2.527, "share_of_its_oxygens_on_Si": 0.59, "share_of_its_oxygens_on_Hf": 0.41}}, "Si_O_Si_bridges": 44, "oxygens_on_one_Si": 8, "O_O_bonds": 0}, "structure_from_the_learned_potentials": {"cell_angstrom": [10.5, 10.5, 28.0], "elements": "Si Si O O Si O Si O Si Si O O O O O O Si O O Si O O Si O O O O O Si O O O O Si O O Si Si O O Si O Si Si O O Si Si O O O O O O Si O O O O O O O Si O O Si O Si Si O O Si O O O Hf Hf O Hf Hf O Hf Hf O O O O O O Hf O O O O O O O O O Hf Hf O O O Hf Hf O O O Hf O O O O Hf O Hf O O Hf Hf O Hf Hf Hf Hf O O O O O Hf O Hf O O O O O Hf O O O Hf Sr Sr O Sr O O Sr O O Sr Li Sr Li O O", "tags": "101011110001111000100001101100000001100111100011101010011100011000010001112212221112122122111221222121121112122221211122121121211122221121211122111111111111111", "positions_angstrom": [[9.929, 3.917, 11.906], [3.743, 7.962, 6.067], [1.986, 7.333, 13.426], [6.683, 7.696, 7.962], [8.824, 6.791, 12.049], [1.191, 7.579, 9.49], [6.407, 0.602, 11.836], [2.744, 5.642, 9.202], [7.82, 4.75, 7.12], [2.595, 2.684, 7.396], [5.491, 1.182, 6.233], [2.734, 9.778, 11.229], [5.216, 5.824, 12.792], [4.722, 8.219, 12.083], [6.056, 10.25, 10.453], [7.615, 5.301, 8.638], [2.109, 6.927, 8.376], [10.08, 1.79, 8.232], [5.96, 6.69, 10.332], [6.416, 6.373, 8.846], [4.412, 10.348, 8.195], [3.906, 3.559, 7.715], [4.159, 0.345, 6.659], [4.996, 0.25, 12.671], [7.685, 0.141, 12.596], [9.396, 4.462, 6.956], [7.294, 7.436, 12.327], [4.161, 1.522, 10.281], [6.806, 7.455, 6.35], [1.114, 6.364, 7.244], [6.284, 1.548, 8.73], [2.072, 2.208, 8.832], [2.573, 7.153, 5.215], [4.028, 4.717, 8.836], [5.128, 5.672, 8.183], [10.328, 3.412, 10.33], [10.173, 8.19, 9.513], [6.64, 1.864, 7.164], [7.368, 5.939, 6.094], [3.947, 3.095, 12.621], [1.12, 10.204, 11.281], [9.487, 7.204, 13.433], [1.659, 8.839, 13.87], [9.496, 8.738, 6.422], [3.752, 9.564, 5.767], [1.523, 3.654, 6.723], [3.903, 9.58, 12.363], [0.555, 2.166, 9.545], [4.488, 4.093, 10.275], [0.493, 5.216, 5.027], [0.733, 4.629, 12.51], [6.892, 3.44, 6.887], [9.226, 2.906, 12.934], [9.544, 8.254, 7.983], [1.056, 6.641, 5.652], [9.261, 7.381, 10.567], [0.052, 9.594, 10.208], [0.921, 1.243, 10.855], [3.296, 7.754, 7.631], [2.926, 1.389, 6.506], [8.011, 1.134, 6.767], [0.736, 9.776, 12.815], [4.652, 2.746, 11.254], [10.473, 7.84, 5.47], [5.292, 7.533, 5.734], [9.605, 1.288, 6.738], [10.063, 10.273, 6.357], [5.171, 0.611, 9.399], [0.107, 3.94, 6.019], [7.954, 8.522, 5.88], [10.096, 2.412, 5.63], [5.794, 7.002, 11.897], [5.726, 4.019, 17.239], [5.639, 7.514, 17.188], [1.856, 4.003, 21.156], [8.576, 0.502, 22.538], [7.088, 2.323, 17.224], [4.574, 7.508, 20.963], [3.329, 0.504, 22.548], [5.99, 2.254, 21.437], [8.219, 7.476, 17.135], [1.401, 9.244, 17.369], [1.702, 2.099, 17.444], [9.827, 4.007, 20.952], [0.466, 2.212, 19.318], [9.826, 0.505, 20.956], [4.625, 2.258, 22.914], [5.797, 2.24, 19.28], [4.575, 0.508, 20.96], [0.743, 5.754, 21.438], [6.901, 2.269, 15.238], [0.449, 9.238, 19.22], [0.76, 4.046, 17.399], [9.824, 7.506, 20.953], [1.855, 7.506, 21.158], [2.854, 7.879, 17.878], [9.873, 2.257, 22.912], [7.433, 9.255, 22.962], [7.433, 5.75, 22.967], [7.083, 9.289, 17.126], [5.99, 9.254, 21.44], [2.39, 2.197, 15.703], [7.354, 9.168, 15.216], [2.183, 2.255, 22.973], [9.493, 7.481, 18.807], [9.492, 0.552, 18.801], [3.36, 5.568, 18.848], [2.184, 9.255, 22.972], [0.307, 0.559, 17.225], [3.328, 7.505, 22.55], [7.105, 0.504, 21.146], [4.575, 4.012, 20.962], [1.855, 0.505, 21.16], [5.398, 9.28, 19.245], [0.742, 2.254, 21.441], [8.462, 2.302, 18.911], [7.127, 5.686, 17.278], [5.844, 5.786, 19.268], [9.874, 9.251, 22.912], [8.579, 7.501, 22.539], [9.682, 3.992, 18.778], [7.432, 2.252, 22.961], [4.499, 0.635, 18.792], [4.544, 7.407, 18.841], [0.742, 9.254, 21.441], [1.789, 5.912, 17.668], [7.105, 4.005, 21.147], [2.565, 5.747, 15.892], [0.357, 7.358, 17.276], [5.625, 0.556, 17.157], [7.102, 7.502, 21.154], [3.328, 4.004, 22.549], [9.874, 5.752, 22.909], [8.578, 4.002, 22.537], [0.49, 5.78, 19.362], [8.218, 0.566, 17.072], [4.625, 5.755, 22.924], [8.378, 9.277, 18.876], [2.182, 5.755, 22.969], [4.632, 4.003, 18.888], [3.339, 2.508, 18.585], [8.377, 4.007, 17.062], [4.627, 9.257, 22.918], [5.988, 5.752, 21.445], [7.049, 4.078, 13.601], [4.394, 1.535, 14.796], [2.81, 0.132, 17.856], [0.494, 5.71, 14.643], [6.934, 5.842, 15.318], [3.185, 9.569, 13.828], [4.525, 6.841, 15.07], [6.223, 2.248, 11.608], [8.74, 5.163, 11.811], [2.847, 5.381, 11.976], [8.111, 7.377, 15.13], [8.919, 0.939, 14.523], [7.62, 8.989, 13.4], [1.144, 9.096, 15.358], [8.508, 5.704, 18.936]]}, "structure_after_r2SCAN": {"cell_angstrom": [10.5, 10.5, 28.0], "elements": "Si Si O O Si O Si O Si Si O O O O O O Si O O Si O O Si O O O O O Si O O O O Si O O Si Si O O Si O Si Si O O Si Si O O O O O O Si O O O O O O O Si O O Si O Si Si O O Si O O O Hf Hf O Hf Hf O Hf Hf O O O O O O Hf O O O O O O O O O Hf Hf O O O Hf Hf O O O Hf O O O O Hf O Hf O O Hf Hf O Hf Hf Hf Hf O O O O O Hf O Hf O O O O O Hf O O O Hf Sr Sr O Sr O O Sr O O Sr Li Sr Li O O", "tags": "101011110001111000100001101100000001100111100011101010011100011000010001112212221112122122111221222121121112122221211122121121211122221121211122111111111111111", "positions_angstrom": [[9.862, 3.984, 11.796], [3.743, 7.962, 6.067], [1.94, 7.318, 13.315], [6.683, 7.696, 7.962], [8.786, 6.859, 11.999], [1.183, 7.545, 9.505], [6.394, 0.628, 11.826], [2.737, 5.63, 9.183], [7.82, 4.75, 7.12], [2.595, 2.684, 7.396], [5.491, 1.182, 6.233], [2.765, 9.859, 11.129], [5.154, 5.85, 12.706], [4.688, 8.257, 12.037], [6.024, 10.259, 10.456], [7.615, 5.301, 8.638], [2.109, 6.927, 8.376], [10.08, 1.79, 8.232], [5.941, 6.723, 10.305], [6.416, 6.373, 8.846], [4.412, 10.348, 8.195], [3.906, 3.559, 7.715], [4.159, 0.345, 6.659], [4.985, 0.275, 12.667], [7.716, 0.188, 12.51], [9.396, 4.462, 6.956], [7.256, 7.484, 12.281], [4.143, 1.55, 10.242], [6.806, 7.455, 6.35], [1.114, 6.364, 7.244], [6.284, 1.548, 8.73], [2.072, 2.208, 8.832], [2.573, 7.153, 5.215], [4.028, 4.717, 8.836], [5.128, 5.672, 8.183], [10.278, 3.459, 10.238], [10.201, 8.245, 9.485], [6.64, 1.864, 7.164], [7.368, 5.939, 6.094], [3.888, 3.104, 12.567], [1.148, 10.26, 11.154], [9.442, 7.249, 13.389], [1.571, 8.823, 13.708], [9.496, 8.738, 6.422], [3.752, 9.564, 5.767], [1.523, 3.654, 6.723], [3.882, 9.626, 12.307], [0.543, 2.202, 9.528], [4.504, 4.108, 10.262], [0.493, 5.216, 5.027], [0.672, 4.682, 12.387], [6.892, 3.44, 6.887], [9.148, 2.997, 12.833], [9.544, 8.254, 7.983], [1.056, 6.641, 5.652], [9.259, 7.546, 10.578], [0.159, 9.705, 9.981], [0.903, 1.322, 10.863], [3.296, 7.754, 7.631], [2.926, 1.389, 6.506], [8.011, 1.134, 6.767], [0.686, 9.72, 12.612], [4.636, 2.756, 11.225], [10.473, 7.84, 5.47], [5.292, 7.533, 5.734], [9.605, 1.288, 6.738], [10.063, 10.273, 6.357], [5.161, 0.621, 9.396], [0.107, 3.94, 6.019], [7.954, 8.522, 5.88], [10.096, 2.412, 5.63], [5.759, 7.045, 11.86], [5.547, 4.108, 16.984], [5.476, 7.608, 16.955], [1.678, 4.091, 20.897], [8.398, 0.59, 22.279], [6.908, 2.406, 17.038], [4.396, 7.596, 20.704], [3.151, 0.592, 22.288], [5.812, 2.342, 21.178], [8.048, 7.554, 16.947], [1.232, 9.329, 17.136], [1.502, 2.184, 17.158], [9.649, 4.094, 20.693], [0.303, 2.297, 19.044], [9.648, 0.593, 20.697], [4.447, 2.345, 22.655], [5.611, 2.335, 19.019], [4.397, 0.596, 20.701], [0.565, 5.842, 21.179], [6.764, 2.325, 15.052], [0.283, 9.326, 18.969], [0.582, 4.147, 17.127], [9.646, 7.593, 20.694], [1.677, 7.594, 20.899], [2.694, 7.971, 17.622], [9.695, 2.345, 22.653], [7.255, 9.343, 22.703], [7.255, 5.838, 22.708], [6.906, 9.36, 16.942], [5.812, 9.342, 21.181], [2.087, 2.257, 15.379], [7.228, 9.239, 15.048], [2.005, 2.342, 22.714], [9.336, 7.556, 18.57], [9.32, 0.637, 18.564], [3.191, 5.675, 18.653], [2.006, 9.343, 22.713], [0.105, 0.635, 16.946], [3.15, 7.592, 22.29], [6.927, 0.592, 20.887], [4.397, 4.1, 20.703], [1.677, 0.592, 20.9], [5.233, 9.376, 18.975], [0.564, 2.342, 21.182], [8.289, 2.393, 18.699], [6.963, 5.768, 17.082], [5.677, 5.875, 19.001], [9.696, 9.338, 22.653], [8.401, 7.589, 22.28], [9.517, 4.075, 18.53], [7.254, 2.34, 22.702], [4.31, 0.732, 18.536], [4.375, 7.5, 18.596], [0.564, 9.341, 21.182], [1.642, 6.011, 17.456], [6.927, 4.092, 20.888], [2.477, 5.748, 15.72], [0.198, 7.428, 17.031], [5.43, 0.652, 16.912], [6.924, 7.59, 20.895], [3.15, 4.092, 22.29], [9.696, 5.84, 22.65], [8.4, 4.09, 22.278], [0.323, 5.856, 19.108], [8.024, 0.654, 16.89], [4.447, 5.843, 22.665], [8.213, 9.358, 18.662], [2.004, 5.843, 22.71], [4.448, 4.099, 18.63], [3.185, 2.615, 18.218], [8.214, 4.08, 16.836], [4.449, 9.345, 22.659], [5.81, 5.84, 21.186], [6.973, 4.144, 13.503], [4.228, 1.648, 14.698], [2.62, 0.234, 17.595], [0.369, 5.639, 14.542], [6.809, 5.943, 15.128], [3.094, 9.576, 13.727], [4.368, 6.946, 14.884], [6.196, 2.269, 11.58], [8.701, 5.251, 11.68], [2.806, 5.367, 11.937], [8.0, 7.447, 14.996], [8.872, 1.033, 14.468], [7.681, 9.047, 13.291], [0.978, 9.146, 15.144], [8.344, 5.776, 18.715]]}, "run_times": ["melt and quench of 2 cells with the learned potential PET-MAD, 64 runs (159 atoms): 2,457 to 6,247 s each on 4 vCPUs (AMD EPYC, Intel Xeon).", "r²SCAN relaxation, 128 runs (159 atoms): 148 to 805 s each on 16 vCPUs (AMD EPYC, Intel Xeon).", "HSE06 single point, 4 runs (159 atoms): 485 to 818 s each on 16 vCPUs (AMD EPYC, Intel Xeon)."]}